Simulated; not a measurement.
{"material": "P6/mmm YCo₅(10-10) on P4/mmm CuAu(001)", "family": "joints between two conductors", "design": {"substrate": "CuAu", "film": "YCo5", "fit": 1}, "method": "One abrupt interface between two stoichiometric slabs in vacuum, at 0 K, with the film strained to the substrate. Indices are on the axes of each space group's standard setting. Each crystal was relaxed beforehand in r²SCAN+rVV10 in VASP. The learned potential PET-MAD ranked its faces and endings, and with D3 chose the arrangement, and but for magnetic metals and some other magnets set the film's thinning and inner displacements and each slab's far face, which DFT holds as they are. r²SCAN+rVV10 in our DFT code (PAW, 480 eV, dipole correction) relaxed up to 6 Å on each side of the interface, and the same atoms of each slab alone, for up to three pairs of endings. The values are those of the pair with the highest work of separation less the cost of its two cuts, which is the potential's less what the bare slabs gain in DFT.", "check_against_measurements": {"summary": "The works were compared with published values for 30 pairs. The 6 pairs of solid elements, whose values rest on estimated surface energies, were 0.27 J/m² off (root mean square), but the 24 of a metal on a carbide, nitride or boride, mostly measured as liquid drops and then raised by 28% (the median by which the solid metals' calculated surface energies exceed their liquids' measured surface tensions), were 1.3 J/m² too high on average, and their differences hardly beat predicting none (1.15 against 1.26 J/m²). The work functions of 41 faces, nearly all of elements, were 0.31 eV off, and 0.11 eV too low on average. Works between other compounds, and the distance, are unchecked. About a fifth of the library was added after this comparison: most of its magnets, ordered alloys and semimetals, every crystal of over 24 atoms, and those with Pr, Nd or a noble gas.", "properties": {"work of separation": {"bar": "missed, with an error in a change of 1.18 J/m², against a bar of 0.45 and 1.44 for predicting no change", "least_change_taken_as_resolved": "1.45 J/m²"}, "contact potential": {"bar": "missed, with an error in a change of 0.41 eV, against a bar of 0.30 and 0.82 for predicting no change", "least_change_taken_as_resolved": "0.45 eV"}}}, "warnings": ["r²SCAN often makes a magnetic metal's moments too large, as it may YCo₅'s.", "Nothing tests how far the two crystals would react in time, or whether this interface could be grown. Other faces, endings or oxygen contents can give very different values."], "caution": "Some of these results are doubtful; see the notes after them.", "substrate": {"formula": "CuAu", "space_group": "P4/mmm", "face": "(001)", "cells_in_the_ending": 1, "outer_planes_before_relaxing": "Cu, Au at 1.7 Å", "on_the_relaxed_bare_face": "each element's outermost atom lies at a depth of 0.0 Å for Cu and 1.5 Å for Au", "bare_work_function_eV": 4.36}, "film": {"formula": "YCo5", "space_group": "P6/mmm", "face": "(10-10)", "cells_in_the_ending": 1, "outer_planes_before_relaxing": "Co, Co₂ at 0.7 Å, Co at 1.4 Å, YCo at 2.8 Å", "on_the_relaxed_bare_face": "each element's outermost atom lies at a depth of 0.0 Å for Co and 2.7 Å for Y", "note": "The lattice lengths are the unstrained crystal's, and the bare levels the strained film's.", "bare_work_function_eV": 4.88}, "fit": "3 cells of YCo₅(10-10) on 7 of CuAu(001), with [1-21-3] along [120], in 58.8 Å² and 110 atoms; the film is strained by +3.9% and −1.5% in the plane and −1.4% along its normal", "values": {"work_of_separation_J_per_m2": 3.54, "shortest_distance_across_A": 2.34, "contact_potential_eV": 0.52}, "standard_errors": {}, "definitions": {"work_of_separation_J_per_m2": "The energy to part the interface into two relaxed slabs, with the film still strained.", "shortest_distance_across_A": "The shortest distance between an atom of the substrate and one of the film.", "contact_potential_eV": "The film's work function less the substrate's, on the bare faces that join."}, "search": ["the learned potential PET-MAD, with D3's dispersion, relaxed 32 placings of 4 pairs of endings, and has a work of separation of 4.08 J/m² for this one", "CuAu ends, before relaxing and in one cell of its face, in Cu, Au at 1.7 Å", "YCo₅ ends, before relaxing and in one cell of its face, in Co, Co₂ at 0.7 Å, Co at 1.4 Å, YCo at 2.8 Å", "the potential has no spin, and was given Ni in place of Co", "in the search, magnetic YCo₅ kept its bulk's structure throughout"], "other_endings": ["in the same DFT with YCo₅ ending in YCo, Co at 1.4 Å, Co₂ at 2.1 Å, Co at 2.8 Å, which ranks 0.24 J/m² behind: contact potential −1.11 eV and work of separation 3.31 J/m², with a bare work function of 3.26 eV for YCo₅ and Co–Cu nearest across (its joined cell's furthest atom, of Cu, moved 2.20 Å; less sure, for a rearranged joined cell)", "in the same DFT with CuAu ending in Au, Cu at 1.7 Å, which ranks 0.69 J/m² behind: contact potential −0.11 eV and work of separation 2.85 J/m², with a bare work function of 4.99 eV for CuAu and Co–Cu nearest across (its joined cell's furthest atom, of Cu, moved 1.79 Å; less sure, for a rearranged joined cell)"], "bonding": "shortest distance across 2.34 Å (Co–Cu, the film's atom first); contacts within 1.17 times their covalent radii and 0.7 Å of both atoms' shortest: Co–Cu 51.0 per nm² at 2.34–2.99 Å, Co–Au 1.7 per nm² at 2.68 Å", "magnetism": ["bulk YCo₅ is ferromagnetic, with 0.5 µB on Y (opposed) and 1.7 to 1.8 µB on Co and 7.8 µB for each formula unit, which came lowest from 10 collinear starts in VASP's r²SCAN before it was relaxed, by 117 meV for each magnetic atom; longer and non-collinear orders weren't tried, and the real crystal's may differ", "in our DFT code's spheres, which differ from VASP's, its magnetic atoms nearest the interface have 1.9 to 2.0 µB on Co, against 2.0 to 2.1 µB on Co at the bare face; inside the slab they have 1.8 µB on Co", "with spins started as in the bulk, the joined cell has 74.3 µB, and its parts 74.7"], "moments_of_the_structures_atoms_bohr_magnetons": [-0.0, -0.0, -0.0, -0.0, -0.0, -0.0, 0.01, 0.05, 0.0, -0.0, -0.0, -0.0, -0.0, -0.0, -0.0, 0.05, -0.0, -0.0, -0.0, 0.0, -0.0, -0.0, -0.01, 0.03, -0.0, -0.0, -0.0, -0.0, -0.0, -0.0, -0.01, 0.02, -0.0, -0.0, -0.0, -0.0, -0.0, -0.0, -0.01, 0.05, -0.0, -0.0, -0.0, -0.0, -0.0, -0.0, -0.01, 0.03, -0.0, -0.0, -0.0, -0.0, -0.0, 0.0, -0.01, 0.03, -0.21, 1.96, 1.76, 1.87, 1.88, 1.81, -0.24, 1.89, 1.85, 1.89, 1.88, 1.84, -0.22, 1.89, 1.93, 1.9, 1.94, 1.94, -0.21, 1.96, 1.75, 1.86, 1.86, 1.8, -0.24, 1.88, 1.83, 1.87, 1.89, 1.81, -0.22, 1.9, 1.77, 1.93, 1.91, 1.97, -0.2, 1.96, 1.76, 1.86, 1.86, 1.81, -0.24, 1.88, 1.85, 1.91, 1.89, 1.84, -0.22, 1.9, 1.87, 1.95, 1.93, 1.94], "structure": {"cell_A": [[2.898, 5.796, 0.0], [-8.694, 2.898, 0.0], [0.0, 0.0, 38.4]], "symbols": "Au Cu Au Cu Au Cu Au Cu Au Cu Au Cu Au Cu Au Cu Au Cu Au Cu Au Cu Au Cu Au Cu Au Cu Au Cu Au Cu Au Cu Au Cu Au Cu Au Cu Au Cu Au Cu Au Cu Au Cu Au Cu Au Cu Au Cu Au Cu Y Co Co Co Co Co Y Co Co Co Co Co Y Co Co Co Co Co Y Co Co Co Co Co Y Co Co Co Co Co Y Co Co Co Co Co Y Co Co Co Co Co Y Co Co Co Co Co Y Co Co Co Co Co", "substrate_atoms": 56, "positions_from_the_learned_potential_A": [[-4.35, 4.34, 6.95], [-5.8, 2.9, 8.6], [-4.34, 4.35, 10.32], [-5.8, 2.9, 12.02], [-4.35, 4.35, 13.74], [-5.69, 2.94, 15.44], [-4.64, 3.87, 17.75], [-4.91, 1.81, 19.38], [-4.35, 7.24, 6.95], [-5.8, 5.79, 8.6], [-4.34, 7.25, 10.32], [-5.8, 5.8, 12.02], [-4.35, 7.24, 13.74], [-5.66, 5.84, 15.43], [-4.35, 7.4, 17.03], [-5.87, 6.46, 19.28], [-1.45, 4.34, 6.95], [-2.9, 2.9, 8.6], [-1.45, 4.35, 10.32], [-2.9, 2.9, 12.02], [-1.45, 4.35, 13.74], [-2.95, 2.91, 15.52], [-1.68, 4.2, 17.38], [-2.27, 2.41, 19.28], [-1.45, 7.24, 6.95], [-2.9, 5.79, 8.6], [-4.34, 1.45, 10.32], [-2.9, 5.8, 12.02], [-1.45, 7.24, 13.74], [-3.03, 5.61, 15.55], [-1.45, 7.03, 16.99], [-3.43, 5.81, 18.66], [-7.24, 4.34, 6.95], [-5.8, 8.69, 8.6], [-7.24, 4.35, 10.32], [0.0, 0.0, 12.02], [-7.24, 4.35, 13.74], [-0.03, 0.02, 15.38], [-7.2, 4.52, 16.88], [-7.83, 3.29, 18.89], [1.45, 4.34, 6.95], [-0.0, 2.9, 8.6], [1.45, 4.35, 10.32], [0.0, 2.9, 12.02], [1.45, 4.35, 13.74], [-0.13, 3.01, 15.49], [1.52, 4.37, 17.17], [0.15, 2.92, 18.88], [-1.45, 1.45, 6.95], [-0.0, 5.79, 8.6], [-1.45, 1.45, 10.32], [0.0, 5.8, 12.02], [-1.45, 1.45, 13.74], [0.02, 5.69, 15.44], [-1.39, 1.36, 17.17], [-0.06, 5.65, 18.8], [-1.98, 4.94, 31.45], [-3.43, 2.04, 31.45], [-1.49, 2.52, 30.05], [-3.67, 3.25, 29.35], [-4.15, 5.66, 29.35], [-1.98, 4.94, 28.65], [-1.49, 2.52, 27.25], [-3.91, 4.45, 27.25], [-1.98, 4.94, 25.84], [-4.15, 5.66, 25.14], [-3.67, 3.25, 25.14], [-2.46, 7.35, 24.44], [-1.98, 4.94, 23.04], [-3.43, 2.04, 23.04], [-1.49, 2.52, 21.64], [-3.67, 3.25, 20.94], [-4.15, 5.66, 20.94], [-1.98, 4.94, 20.24], [-5.84, 3.97, 31.45], [-4.39, 6.87, 31.45], [-2.46, 7.35, 30.05], [-4.63, 8.08, 29.35], [0.68, 1.8, 29.35], [-5.84, 3.97, 28.65], [-2.46, 7.35, 27.25], [-7.77, 3.49, 27.25], [-5.84, 3.97, 25.84], [0.68, 1.8, 25.14], [-4.63, 8.08, 25.14], [-6.32, 6.39, 24.44], [-5.84, 3.97, 23.04], [-4.39, 6.87, 23.04], [-2.46, 7.35, 21.64], [-4.63, 8.08, 20.94], [0.68, 1.8, 20.94], [-5.84, 3.97, 20.24], [1.89, 5.9, 31.45], [0.44, 3.01, 31.45], [-6.32, 6.39, 30.05], [0.2, 4.21, 29.35], [-0.29, 6.63, 29.35], [1.89, 5.9, 28.65], [-6.32, 6.39, 27.25], [-0.04, 5.42, 27.25], [1.89, 5.9, 25.84], [-0.29, 6.63, 25.14], [0.2, 4.21, 25.14], [-1.49, 2.52, 24.44], [1.89, 5.9, 23.04], [0.44, 3.01, 23.04], [-6.32, 6.39, 21.64], [0.2, 4.21, 20.94], [-0.29, 6.63, 20.94], [1.89, 5.9, 20.24]], "relaxed_positions_A": [[-4.35, 4.34, 6.95], [-5.8, 2.9, 8.6], [-4.34, 4.35, 10.32], [-5.8, 2.9, 12.02], [-4.35, 4.35, 13.74], [-5.69, 2.92, 15.45], [-4.8, 3.89, 17.82], [-5.25, 1.87, 19.61], [-4.35, 7.24, 6.95], [-5.8, 5.79, 8.6], [-4.34, 7.25, 10.32], [-5.8, 5.8, 12.02], [-4.35, 7.24, 13.74], [-5.65, 5.81, 15.45], [-4.33, 7.37, 17.08], [-5.72, 6.64, 19.28], [-1.45, 4.34, 6.95], [-2.9, 2.9, 8.6], [-1.45, 4.35, 10.32], [-2.9, 2.9, 12.02], [-1.45, 4.35, 13.74], [-2.98, 2.89, 15.52], [-1.6, 4.23, 17.27], [-2.73, 2.53, 19.04], [-1.45, 7.24, 6.95], [-2.9, 5.79, 8.6], [-4.34, 1.45, 10.32], [-2.9, 5.8, 12.02], [-1.45, 7.24, 13.74], [-2.97, 5.69, 15.51], [-1.45, 7.06, 17.15], [-3.29, 5.67, 18.63], [-7.24, 4.34, 6.95], [-5.8, 8.69, 8.6], [-7.24, 4.35, 10.32], [0.0, 0.0, 12.02], [-7.24, 4.35, 13.74], [-0.04, -0.02, 15.39], [-7.28, 4.5, 16.85], [-7.68, 3.31, 18.95], [1.45, 4.34, 6.95], [-0.0, 2.9, 8.6], [1.45, 4.35, 10.32], [0.0, 2.9, 12.02], [1.45, 4.35, 13.74], [-0.12, 3.0, 15.44], [1.51, 4.33, 17.2], [-0.13, 2.87, 18.97], [-1.45, 1.45, 6.95], [-0.0, 5.79, 8.6], [-1.45, 1.45, 10.32], [0.0, 5.8, 12.02], [-1.45, 1.45, 13.74], [-0.01, 5.72, 15.47], [-1.39, 1.36, 17.17], [0.01, 5.66, 18.82], [-1.87, 5.03, 31.57], [-3.31, 2.13, 31.57], [-1.38, 2.62, 30.17], [-3.56, 3.34, 29.47], [-4.04, 5.76, 29.47], [-1.87, 5.03, 28.77], [-1.38, 2.62, 27.37], [-3.8, 4.55, 27.37], [-1.87, 5.03, 25.97], [-4.05, 5.74, 25.27], [-3.53, 3.33, 25.26], [-2.33, 7.42, 24.49], [-1.82, 4.95, 23.08], [-3.27, 2.15, 23.15], [-1.39, 2.6, 21.35], [-3.67, 3.32, 21.1], [-3.93, 5.79, 20.98], [-1.8, 4.75, 20.3], [-5.73, 4.07, 31.57], [-4.28, 6.96, 31.57], [-2.35, 7.45, 30.17], [-4.52, 8.17, 29.47], [0.79, 1.89, 29.47], [-5.73, 4.07, 28.77], [-2.35, 7.45, 27.37], [-7.66, 3.58, 27.37], [-5.73, 4.07, 25.97], [0.79, 1.91, 25.26], [-4.53, 8.17, 25.27], [-6.26, 6.49, 24.56], [-5.74, 4.1, 23.15], [-4.31, 6.94, 23.23], [-2.37, 7.43, 22.01], [-4.48, 8.16, 21.07], [0.86, 1.93, 20.99], [-5.68, 4.26, 20.32], [2.0, 6.0, 31.57], [0.55, 3.1, 31.57], [-6.21, 6.48, 30.17], [0.31, 4.31, 29.47], [-0.18, 6.72, 29.47], [2.0, 6.0, 28.77], [-6.21, 6.48, 27.37], [0.07, 5.52, 27.37], [2.0, 6.0, 25.97], [-0.16, 6.72, 25.24], [0.3, 4.3, 25.25], [-1.35, 2.58, 24.5], [1.99, 6.01, 23.07], [0.54, 3.09, 23.09], [-6.13, 6.47, 21.69], [0.46, 4.33, 20.9], [-0.31, 6.72, 20.98], [1.97, 6.13, 20.34]], "largest_force_eV_per_A": 0.172}, "notes_on_the_results": {"warnings": ["The joined cell has rearranged, moving an atom of Cu in CuAu by 1.4 Å, and another search could end elsewhere.", "The calculated cell of CuAu differs in shape from its measured one by over 5%, so the fit and the strains may not be the real crystal's.", "Relaxation hadn't settled in the joined cell (0.17 eV/Å)."]}, "run_times": ["structure search with the learned potential PET-MAD and D3 (110 atoms): 255 s on 16 vCPUs (AMD EPYC).", "r²SCAN+rVV10 relaxation of a slab in our DFT code, 10 runs (54 to 110 atoms): 67 to 5,471 s each on 16 vCPUs (AMD EPYC, Intel Xeon).", "r²SCAN+rVV10 single point of a slab in our DFT code, 3 runs (110 atoms): 881 to 1,329 s each on 60 vCPUs (AMD EPYC, Intel Xeon).", "r²SCAN+rVV10 single point of a slab in our DFT code, 4 runs (54 to 56 atoms): 74 to 665 s each on 16 vCPUs (Intel Xeon)."]}